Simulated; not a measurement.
{"property": "binding of a point defect to a dislocation", "host": "SiC", "host_structure": "4H", "dislocation": "threading edge (a-type) dislocation", "burgers_vector": "1/3⟨11-20⟩, 3.08 Å long", "line": "[0001]", "glide_plane": "{1-100}", "form": "a bonding from a further search", "defect": "V in place of Si", "series": ["Substitutes for Si, and its vacancy, at the threading edge (a-type) dislocation in 4H-SiC, by defect", "V in place of Si at the dislocations of 4H-SiC, by dislocation"], "definition": "The defect's energy in the perfect crystal less that at its best place found at the core, each over the same cell without it, so that a positive value means attraction. The defect is defined by the atoms added and removed, and may take any shape. The main value has the Fermi level at the middle of each method's own gap, and on each side the charge that HSE06 makes stable there, among those found. The cores' own bands keep their filling.", "cell": "A periodic cell of 480 atoms, 10.1 Å long along the line, has two straight dislocations of opposite sign. Each lies 14 Å from the nearest other, and the cell was strained to cancel its mean stress, except along the line. One dislocation takes the defect.", "method": "Plane-wave PAW DFT in our DFT code, at 0 K, with no vibrations or spin–orbit coupling. Every run has a cutoff of 330 eV (the middle of its fade, and below the program's default for many elements) and Gaussian smearing of 0.01 eV. r²SCAN relaxed the structures, at its own lattice. The values in HSE06 and a dielectric-dependent r²SCAN hybrid (15.1% exact exchange, which is 1/ε∞ in r²SCAN) are single points on those. Each supercell's energy follows our DFT code's search for lower electronic states, magnetic ones included. The reference is a perfect supercell of 480 atoms with the same length along the line. Forces are under 0.02 eV/Å, at the k-point (¼, ¼, ¼). Charged cells have Kumagai and Oba's correction, with r²SCAN's static permittivity (a mean of 10.0), and the two cells are aligned by the potential at the atoms farthest from the cores. A charge counts only where our own test finds its carriers bound to the defect, and not spread through the cell or along a core. A carrier that only a hybrid's own relaxation would trap is missed.", "search": "At the core the learned potential PET-OMat made 74 relaxations, from unlike sites and from random leaps. At each charge of the main search another learned potential relaxed 54 starts. DFT relaxed 13 structures: the lowest of those and some sites picked for their strain or bonding, and at other charges its own lowest. The perfect crystal was searched likewise, with 6 in DFT.", "known_errors": "This kind of calculation missed its small check against measurements. In Si, r²SCAN binds neutral O 44% and neutral B 90% more strongly than measured, and neutral Au 53% more weakly, though measurements average over sites. A weaker check of sites, mostly against images of nitride alloys, passed with 9 of 10: in eight cases in GaN, AlN and diamond (four from one experiment) r²SCAN puts the solute on the observed side of the core, as its size alone would, and in GaN it picks the dislocation that gathers more Al, but not the one that gathers more Mg. Binding energies in other hosts, and the charge levels, are unchecked. In 15 repeats, a cell with 1.8 times the atoms changed r²SCAN's binding by 0.025 eV (3%) on average, and by up to 0.08 eV (20%) for a charged dopant in GaAs. In 5, a longer line changed it by 0.016 eV (1%) on average. In 29 random cases, two searches from different seeds, one twice as wide and neither with exchanges of atoms, gave main values within 0.05 eV in 25. For a vacancy and an interstitial in SiC they differed by 0.6 and 0.7 eV (19 and 66%). In 6 cases the energy at some charge differed by over 0.1 eV, so the other charges and the levels are less sure. On 67 bindings in 14 semiconductors, r²SCAN in VASP differed by 0.024 eV (2%) on average, and at most by 0.18 eV (43%), for Cu in InP. That leaves out five in which VASP ended in another spin state, and those in which it gave no value. In 58 tests of r²SCAN, PBEsol and RPBE on small cells, these settings gave forces within 0.5% of those at 600 eV with the default cores.", "doubts": ["Some of these results are doubtful; see the notes after them."], "charge": {"at_the_core": -1, "in_the_perfect_crystal": 0}, "binding_energy_eV": {"r²SCAN": 2.57, "HSE06": 2.44, "dielectric-dependent r²SCAN hybrid": 2.53}, "agreement": "All find attraction. They span 0.13 eV, or 5% of their mean size.", "by_charge": {"+1": {"r²SCAN at the core": "3 C at 1.77–2.00 Å, 0.0 μB", "r²SCAN in the perfect crystal": "4 C at 1.92–1.93 Å, 0.0 μB", "binding_eV": {"r²SCAN": 2.29, "HSE06": 2.31}}, "0": {"r²SCAN at the core": "3 C at 1.80–2.16 Å, 1.0 μB", "r²SCAN in the perfect crystal": "4 C at 1.96–1.99 Å, 1.0 μB", "binding_eV": {"r²SCAN": 2.5, "HSE06": 2.3}}, "−1": {"r²SCAN at the core": "3 C at 1.86–2.31 Å, 2.0 μB", "r²SCAN in the perfect crystal": "4 C at 2.02–2.05 Å, 2.0 μB", "binding_eV": {"r²SCAN": 3.02, "HSE06": 2.82}}, "−2": {"r²SCAN at the core": "1 C at 1.84 Å, 1.0 μB, but not stable while the clean core is neutral, so the core itself may hold these carriers", "r²SCAN in the perfect crystal": "not calculated"}}, "charge_levels": {"about": "Transitions between the charges that count, in eV above the perfect crystal's valence edge, so with no shallow, hydrogen-like ones. HSE06 has only the charges that r²SCAN makes stable in or near its gap, at the core or in the crystal. The core's are given only within the window in which the clean core stays neutral, as judged by the clean array's bands and by opening or forming a bond to trap two carriers, with like trials of one. Here it's narrowed by a deeper trap, which separate runs found by relaxing a guest's charged form without the guest.", "r²SCAN": {"crystal's_gap": 2.61, "in_the_perfect_crystal": {"+1/0": 0.98, "0/−1": 1.75}, "window": [0.69, 1.22], "at_the_core": {"+1/0": 0.77}, "binding_eV_with_the_Fermi_level_at_the_window's_ends": [2.29, 2.5]}, "HSE06": {"crystal's_gap": 3.14, "in_the_perfect_crystal": {"+1/0": 1.05, "0/−1": 1.95}, "window": [0.97, 1.71], "at_the_core": {"+1/0": 1.06, "0/−1": 1.44}, "binding_eV_with_the_Fermi_level_at_the_window's_ends": [2.31, 2.58]}}, "by_place": {"about": "r²SCAN's binding at each unlike place that it relaxed, with the charge 0 there and in the perfect crystal. The crystal has hexagonal and cubic sites, and the reference is the lower, so a place of the other sort includes their difference.", "columns": ["x from the core's middle (Å)", "y", "the clean site's volume (% over the crystal's)", "nearest atoms", "binding (eV)"], "rows": [[0.7, -0.7, 36.3, "3 C at 1.80–2.16 Å", 2.5], [-1.4, 0.1, 27.3, "5 C at 2.04–2.50 Å", 2.3], [0.3, 1.5, 14.7, "3 C at 1.80–2.04 Å", 2.28], [-1.1, 2.8, -9.8, "4 C at 1.76–1.94 Å", 0.99], [1.5, 1.0, 13.6, "3 C + 1 Si at 1.91–2.23 Å", 0.03], [-5.7, 8.9, 0.4, "4 C at 1.95–1.97 Å", -0.05, "between the dislocations"]]}, "structures_in_r²SCAN": {"about": "Of the main states. Atoms are given in Å from the guest, with z along the line, and at the core y normal to {1-100}. The crystal's nearest neighbours are 1.89 Å apart. A Löwdin charge depends on its basis, and suits only a comparison of the two places.", "clean_core": {"period_ang": 10.08, "in_10.08_ang_of_line": {"rings_of_3_4_5_or_7_atoms": {"4": 1, "5": 2, "7": 2}, "atoms_without_their_four_usual_neighbours": {"C bonded to 1 C and 3 Si": 2, "C bonded to 3 Si": 3, "Si bonded to 3 C": 3, "Si bonded to 3 C and 1 Si": 2}}, "shortest_and_longest_bonds_ang": {"Si–C": [1.74, 2.07], "Si–Si": [2.21, 2.21], "C–C": [1.63, 1.63]}, "least_and_greatest_bond_angle_deg": [81, 135]}, "at_the_core": {"ang_from_the_core's_middle": 0.8, "side": "away from the extra half-plane (stretched)", "clean_site's_Voronoi_volume_percent_over_the_crystal's": 36.3, "clean_site's_neighbours": {"C": 3}, "electron's_potential_energy_at_the_clean_site_over_the_far_atoms'_eV": -0.25, "nearest_atoms": "3 C at 1.86–2.31 Å", "ang_off_its_site": 0.69, "host_atoms_that_moved_over_0.3_bonds": 0, "Lowdin_charge_e": 0.99, "moment_added_to_the_cell_muB": 2.0, "guest's_Hirshfeld_moment_muB": 1.4, "charge_correction_eV": 0.06, "atoms": ["V 0.00 0.00 0.00", "C 0.49 -0.38 1.75", "C -0.05 -2.12 -0.81", "C 2.09 0.59 -0.79", "C -2.31 0.63 -0.78", "Si -0.17 2.55 -0.19", "C -0.18 2.53 1.59", "Si 0.05 -2.11 2.33", "Si 2.13 0.51 2.29", "Si 1.97 0.55 -2.65", "Si -0.05 -2.08 -2.68"]}, "in_the_perfect_crystal": {"nearest_atoms": "4 C at 1.96–1.99 Å", "ang_off_its_site": 0.06, "host_atoms_that_moved_over_0.3_bonds": 0, "Lowdin_charge_e": 1.13, "moment_added_to_the_cell_muB": 1.0, "guest's_Hirshfeld_moment_muB": 0.92, "relaxation_volume_from_the_cell's_pressure_ang3": 3.9, "atoms": ["V 0.00 0.00 0.00", "C 0.00 -1.87 -0.58", "C -1.61 0.96 -0.61", "C 1.61 0.96 -0.61", "C 0.00 -0.01 1.99", "Si 0.00 -1.78 -2.46", "Si -1.56 0.91 -2.48", "Si 1.56 0.91 -2.48", "C 0.00 0.01 -3.08", "Si -3.09 0.01 0.06", "Si 3.09 0.01 0.06", "Si -1.55 -2.68 0.06", "Si 1.55 -2.68 0.06", "Si -1.55 2.70 0.06", "Si 1.55 2.70 0.06", "Si 0.00 1.78 2.57", "Si -1.55 -0.89 2.58", "Si 1.55 -0.89 2.58"]}}, "notes_on_the_results": {"doubts": ["In r²SCAN the clean cell would itself take up charge at that Fermi level, so the neutral line isn't the true reference there.", "Our DFT code warned of changed_orbitals in r²SCAN.", "The cell's two cores are bonded differently, and the defect's has more dangling bonds than the other, so a better rebuilt core would probably bind less."]}, "run_times": ["r²SCAN relaxation of the host alone in the dipole's cell, with a search for lower electronic states, in our DFT code (480 atoms): 604 s on 16 vCPUs (AMD EPYC).", "a search of a defect's sites and shapes, with the learned potential PET-OMat, 2 runs (480 atoms): 182 to 245 s each on 16 vCPUs (Intel Xeon).", "r²SCAN relaxation of the defect in the dipole's cell, with a search for lower electronic states, in our DFT code, 13 runs (480 atoms): 25 to 60 s each on one H100.", "relaxations with a learned potential, and not DFT, 7 runs (480 atoms): 4 to 11 s each on one shared H100.", "HSE06 single point of the defect in the dipole's cell, with a search for lower electronic states, in our DFT code, 4 runs (480 atoms): 44 to 68 s each on one H100.", "HSE06 single point of the host alone in the dipole's cell, with a search for lower electronic states, in our DFT code (480 atoms): 24 s on one H200.", "r²SCAN relaxation of carriers that the clean core traps, in the dipole's cell, with a search for lower electronic states, in our DFT code, 13 runs (480 atoms): 650 to 3,974 s each on 16 vCPUs (AMD EPYC, Intel Xeon).", "HSE06 single point of carriers that the clean core traps, in the dipole's cell, with a search for lower electronic states, in our DFT code, 2 runs (480 atoms): 26 to 27 s each on one H200.", "HSE06 single point of carriers that the clean core traps, in the dipole's cell, with a search for lower electronic states, in our DFT code, 4 runs (480 atoms): 965 to 1,802 s each on 16 vCPUs (AMD EPYC, AMD EPYC 9755, Intel Xeon).", "r²SCAN relaxation of the host after the guest has left, in the dipole's cell, with a search for lower electronic states, in our DFT code (480 atoms): 831 s on 16 vCPUs (Intel Xeon).", "dielectric-dependent r²SCAN hybrid single point of the defect in the dipole's cell, with a search for lower electronic states, in our DFT code (480 atoms): 86 s on one H100.", "dielectric-dependent r²SCAN hybrid single point of the host alone in the dipole's cell, with a search for lower electronic states, in our DFT code (480 atoms): 31 s on one H200.", "r²SCAN relaxation of the host alone in the perfect supercell, with a search for lower electronic states, in our DFT code (480 atoms): 204 s on 16 vCPUs (AMD EPYC).", "r²SCAN relaxation of the defect in the perfect supercell, with a search for lower electronic states, in our DFT code, 6 runs (480 atoms): 20 to 35 s each on one H100.", "HSE06 single point of the defect in the perfect supercell, with a search for lower electronic states, in our DFT code, 3 runs (480 atoms): 28 to 48 s each on one H100.", "HSE06 single point of the host alone in the perfect supercell, with a search for lower electronic states, in our DFT code (480 atoms): 27 s on one H100.", "dielectric-dependent r²SCAN hybrid single point of the defect in the perfect supercell, with a search for lower electronic states, in our DFT code (480 atoms): 53 s on one H100.", "dielectric-dependent r²SCAN hybrid single point of the host alone in the perfect supercell, with a search for lower electronic states, in our DFT code (480 atoms): 33 s on one H100."]}